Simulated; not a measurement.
{"material": "amorphous Ta₆₀Si₄₀ oxide", "family": "amorphous high-κ oxides", "design": {"base": "Ta", "second": "Si", "second_percent": 40, "third": null, "third_percent": 0, "fourth": null, "fourth_percent": 0, "nitrogen": 0}, "nominal_atomic_percent": {"O": 69.7, "Si": 12.12, "Ta": 18.18}, "method": "One cell of this glass, which learned potentials quenched from the melt and DFT then relaxed. One cell's values scatter about the glass's. Springs kept the hot anions from pairing. So fast a quench leaves more disorder than a real glass has, and the composition may really crystallise or unmix. VASP then calculated the cells in r²SCAN+rVV10 at one k-point, without spin. A cell counts as relaxed if no force is over 0.15 eV/Å. A learned potential proposes how the ions follow a strain or a field, and directions in which it slides are pinned. That can leave one cell's modulus a fifth too high. The moduli are Voigt's averages, an upper bound. Neighbours are counted within 1.32 times the cation's usual distance to its three nearest anions, and their means are over the cations. The mean bond length averages each kind of bond's median. The formation energy is from the elements' crystals and molecules, whose runs had their own cutoff and k-meshes, with no correction. The electrons' responses are plain r²SCAN's. The spectrum is of independent electrons on a finer mesh, with the empty bands raised by HSE06's shift. Tauc's line is fitted where α is 30,000 to 200,000 per cm, and no gap is given where it ends well below the cells' lowest transitions. The index is at 633 nm, from ε∞ in a finite field, with that spectrum's dispersion.", "check_against_measurements": {"summary": "Against measurements on dense films and bulk glasses of oxides and oxynitrides, this method's mean error, and its root-mean-square error in a change, were: density 1% low and 5% (45 cases); Young's modulus 18% low and 21% (29 cases); index 1% high and 3% (34 cases); dielectric constant κ 3% low and 37% (76 cases); Tauc gap 13% low and 23% (31 cases, and 1 with no value). Over amorphous materials of all sorts, they were 1% high and 2% for 50 bond lengths, and 1% high and 13% for 53 coordination numbers. No formation energy or thermal conductivity was compared.", "properties": {"density": {"bar": "met", "least_change_taken_as_resolved": "12%"}, "Young's modulus": {"bar": "missed, with an error in a change of 21% (23% among films), against a bar of 11% and 64% for predicting no change", "least_change_taken_as_resolved": "26%"}, "refractive index": {"bar": "missed, with an error in a change of 4.1% among films, against a bar of 3.5% and 19% for predicting no change", "least_change_taken_as_resolved": "7%"}, "dielectric constant κ": {"bar": "missed, with an error in a change of 37% (45% among films), against a bar of 15% and 90% for predicting no change", "least_change_taken_as_resolved": "57%"}, "Tauc gap": {"bar": "missed, with an error in a change of 23%, against a bar of 9% and 39% for predicting no change", "least_change_taken_as_resolved": "26%"}, "mean bond length": {"bar": "missed, with an error in a change of 2.7% among films, against a bar of 2% and 22% for predicting no change", "least_change_taken_as_resolved": "4%"}, "mean coordination number": {"bar": "missed, with an error in a change of 13% (15% among films), against a bar of 10% and 69% for predicting no change", "least_change_taken_as_resolved": "17%"}}}, "atoms_in_the_cell": {"O": 69, "Si": 12, "Ta": 18}, "density_g_per_cm3": 5.839, "youngs_modulus_gpa": 99.793, "mean_coordination": 5.0, "mean_bond_length_angstrom": 1.844, "formation_energy_ev_per_atom": -2.996, "static_dielectric_constant": 11.111, "refractive_index": 1.901, "tauc_gap_ev": 5.057, "bulk_modulus_gpa": 77.888, "shear_modulus_gpa": 38.786, "electronic_dielectric_constant": 3.497, "hse06_gap_between_levels_at_gamma_ev": 4.898, "failures": [], "structure_from_the_learned_potential": {"cubic_cell_side_angstrom": 11.085, "positions_angstrom": {"O": [[9.947, 1.112, 1.503], [5.45, 9.057, 0.736], [10.633, 1.887, 4.832], [1.506, 3.467, 5.777], [6.123, 2.643, 9.373], [0.856, 7.903, 3.347], [2.582, 9.521, 4.231], [0.869, 7.766, 6.097], [1.798, 0.845, 5.749], [2.156, 5.629, 4.589], [10.95, 0.978, 10.311], [2.197, 0.779, 8.96], [4.86, 4.644, 2.714], [8.123, 5.249, 1.959], [2.357, 1.031, 0.45], [6.413, 1.674, 2.095], [2.253, 3.428, 9.11], [6.931, 0.109, 10.726], [0.712, 10.116, 1.62], [3.595, 7.811, 6.001], [8.186, 3.698, 8.459], [4.566, 4.751, 9.754], [4.097, 4.357, 5.738], [6.417, 10.384, 4.96], [3.687, 7.33, 3.273], [1.675, 0.96, 3.131], [2.091, 7.852, 8.419], [7.942, 2.305, 0.157], [0.717, 7.576, 0.855], [8.049, 6.12, 8.211], [2.414, 5.212, 1.724], [4.149, 10.902, 6.018], [8.912, 3.463, 3.719], [9.081, 10.006, 0.179], [6.888, 7.142, 3.231], [5.709, 6.502, 8.004], [4.583, 2.648, 0.871], [9.764, 8.708, 2.364], [2.389, 9.757, 10.541], [10.611, 5.922, 8.189], [3.177, 5.714, 7.949], [8.311, 0.936, 3.941], [4.34, 8.621, 9.237], [10.727, 5.057, 2.541], [0.074, 8.324, 9.588], [4.599, 0.654, 3.415], [7.487, 7.635, 5.775], [0.752, 3.078, 0.915], [5.788, 9.014, 7.146], [10.538, 3.484, 9.423], [6.357, 0.53, 7.303], [7.159, 8.72, 9.36], [7.938, 7.704, 0.875], [5.758, 6.292, 1.032], [10.218, 5.491, 10.995], [6.147, 3.636, 7.1], [7.477, 5.093, 10.319], [5.867, 2.83, 4.486], [4.54, 0.298, 10.266], [8.651, 1.063, 8.901], [8.399, 2.236, 6.139], [3.345, 7.342, 0.386], [6.504, 5.323, 5.124], [0.159, 1.927, 7.381], [3.096, 3.029, 3.777], [8.954, 5.976, 4.338], [9.351, 8.391, 7.538], [7.452, 9.984, 2.274], [1.846, 5.67, 10.264]], "Si": [[9.061, 2.177, 4.652], [2.961, 4.873, 9.322], [7.174, 6.554, 1.722], [5.676, 4.03, 5.582], [2.899, 0.191, 10.276], [5.644, 10.446, 6.396], [0.759, 2.042, 5.876], [7.445, 6.538, 4.627], [2.71, 4.151, 4.935], [9.217, 4.932, 3.119], [0.258, 8.609, 2.037], [8.539, 9.092, 1.4]], "Ta": [[9.375, 4.982, 9.407], [4.006, 6.293, 1.821], [0.013, 7.668, 7.834], [4.766, 2.829, 2.806], [9.062, 0.784, 10.871], [0.704, 4.898, 0.961], [1.888, 7.973, 10.4], [5.68, 9.623, 10.213], [6.337, 4.779, 8.906], [3.986, 7.452, 7.751], [2.16, 7.549, 4.655], [6.081, 1.8, 11.077], [6.713, 0.207, 3.339], [0.814, 2.166, 9.093], [0.786, 0.951, 1.526], [3.012, 0.15, 4.471], [7.501, 7.848, 7.684], [7.505, 2.004, 7.782]]}}, "structure_relaxed_by_dft": {"cubic_cell_side_angstrom": 11.014, "positions_angstrom": {"O": [[9.853, 1.109, 1.513], [5.43, 9.031, 0.821], [10.559, 1.911, 4.774], [1.535, 3.372, 5.827], [6.096, 2.628, 9.285], [0.922, 7.801, 3.246], [2.575, 9.433, 4.154], [0.846, 7.766, 6.029], [1.67, 0.726, 5.686], [2.088, 5.545, 4.595], [10.902, 0.95, 10.289], [2.213, 0.76, 8.771], [4.883, 4.597, 2.718], [8.068, 5.207, 1.938], [2.312, 1.12, 0.32], [6.361, 1.625, 2.06], [2.263, 3.413, 9.087], [6.899, 0.081, 10.658], [0.719, 10.04, 1.546], [3.576, 7.792, 5.955], [8.184, 3.664, 8.418], [4.581, 4.736, 9.689], [4.081, 4.306, 5.713], [6.364, 10.304, 4.987], [3.776, 7.21, 3.406], [1.688, 0.948, 3.042], [2.085, 7.815, 8.315], [7.881, 2.304, 0.142], [0.667, 7.48, 0.78], [8.022, 6.058, 8.085], [2.44, 5.179, 1.733], [4.065, 10.877, 5.999], [8.813, 3.488, 3.731], [9.053, 9.911, 0.171], [6.781, 7.109, 3.152], [5.701, 6.46, 7.929], [4.533, 2.629, 0.843], [9.721, 8.611, 2.363], [2.379, 9.731, 10.422], [10.584, 5.925, 8.13], [3.182, 5.654, 7.839], [8.241, 0.93, 3.898], [4.256, 8.362, 9.369], [10.666, 5.071, 2.583], [0.116, 8.363, 9.511], [4.572, 0.618, 3.384], [7.298, 7.665, 5.717], [0.721, 3.096, 0.948], [5.628, 9.001, 7.234], [10.512, 3.471, 9.393], [6.276, 0.538, 7.305], [7.1, 8.607, 9.342], [7.902, 7.633, 0.826], [5.704, 6.222, 0.94], [10.186, 5.482, 10.93], [6.159, 3.629, 7.043], [7.478, 5.103, 10.247], [5.852, 2.769, 4.462], [4.529, 0.281, 10.153], [8.638, 1.025, 8.833], [8.346, 2.207, 6.102], [3.244, 7.481, 0.648], [6.446, 5.303, 5.064], [0.099, 1.887, 7.368], [3.074, 2.973, 3.773], [8.865, 6.028, 4.312], [9.249, 8.372, 7.475], [7.429, 9.886, 2.277], [1.963, 5.733, 10.191]], "Si": [[8.984, 2.17, 4.61], [2.993, 4.847, 9.24], [7.111, 6.493, 1.656], [5.655, 3.995, 5.528], [2.882, 0.219, 10.127], [5.541, 10.404, 6.394], [0.716, 1.983, 5.869], [7.336, 6.554, 4.572], [2.683, 4.083, 4.939], [9.14, 4.945, 3.129], [0.275, 8.533, 1.969], [8.504, 9.006, 1.39]], "Ta": [[9.35, 4.97, 9.335], [4.009, 6.281, 1.865], [0.009, 7.688, 7.767], [4.74, 2.784, 2.779], [8.98, 0.761, 10.801], [0.699, 4.924, 1.008], [1.932, 7.919, 10.313], [5.621, 9.507, 10.186], [6.34, 4.754, 8.824], [3.959, 7.405, 7.698], [2.155, 7.47, 4.618], [6.029, 1.776, 10.992], [6.644, 0.163, 3.336], [0.832, 2.134, 9.056], [0.758, 0.958, 1.451], [2.951, 0.14, 4.415], [7.421, 7.798, 7.631], [7.465, 1.978, 7.744]]}}, "run_times": ["melt and quench on the learned potential PET-MAD-S 1.6 (with VASP's single points, to correct its pressure), 6 runs (99 atoms): 3,729 to 8,438 s each on 4 vCPUs (AMD EPYC, Intel Xeon).", "r²SCAN+rVV10 relaxation in VASP, 6 runs (99 atoms): 562 to 2,237 s each on 16 vCPUs (AMD EPYC, Intel Xeon).", "r²SCAN response to a field in VASP, 4 runs (99 atoms): 1,339 to 2,831 s each on 16 vCPUs (AMD EPYC, Intel Xeon).", "r²SCAN+rVV10 force constants in VASP, 4 runs (99 atoms): 533 to 773 s each on 16 vCPUs (AMD EPYC, Intel Xeon).", "r²SCAN+rVV10 elastic constants in VASP, 6 runs (99 atoms): 892 to 1,198 s each on 16 vCPUs (AMD EPYC, Intel Xeon).", "HSE06 levels in VASP, 4 runs (99 atoms): 165 to 255 s each on 16 vCPUs (AMD EPYC).", "r²SCAN optical spectrum in VASP, 4 runs (99 atoms): 535 to 929 s each on 16 vCPUs (AMD EPYC, Intel Xeon).", "r²SCAN response to a field in VASP (again, by damped steps, as the Born charges had missed their sum rule), 3 runs (99 atoms): 1,519 to 4,084 s each on 16 vCPUs (AMD EPYC, Intel Xeon)."]}